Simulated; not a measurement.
{"formula": "Cs3Dy3HfS8", "space_group": "R-3m", "property": "refractive index and optical absorption", "method": {"name": "r²SCAN+rVV10 by independent particles, moved to HSE06's gap, without excitons, local fields, phonons or spin–orbit coupling", "program": "our DFT code", "known_error": "We have no test with 4f electrons held in the core, and in our tests on 54 other crystals with direct gaps over 1.2 eV, it missed the refractive index measured below the gap by 3% on average."}, "notes": ["The 4f electrons of Dy are held in the core, so every transition from or to them is missing, and the real crystal can absorb light below these onsets.", "The onsets share the error of HSE06's gap. In our tests on six semiconductors with 4f electrons in the core, HSE06's gap was narrower than the measured one, mostly an edge of absorption, by 0.35 eV on average and by up to 0.6.", "The remaining notes are on the crystal's structure and ground state.", "Dy is calculated as trivalent, with its 4f electrons held in the core, so their moment and levels are left out. Its PAW file is pslibrary's, regenerated with an added f projector that was set by agreement with VASP.", "The gap in r²SCAN+rVV10 is usually too narrow, but the 4f levels that are left out, above all Pr's and Tb's, can really lie inside a wide gap, and make the real one narrower still.", "The ground state's values with spin–orbit coupling are our DFT code's without it, plus the changes that VASP finds in r²SCAN, since our DFT code can't add it with our PAW files that hold 4f electrons in the core."], "caution": "Some of these results are doubtful; see the notes after them.", "structure": {"cell": {"a": 7.89, "c": 24.452}, "sites": [["Cs", "9d", 0.5, 0, 0.5], ["Dy", "9e", 0.5, 0, 0], ["Hf", "3a", 0, 0, 0], ["S", "6c", 0, 0, 0.2727], ["S", "18h", 0.1574, 0.8426, 0.0586]], "relaxed_in": "r²SCAN+rVV10", "starting_structure": "a calculated one from the Alexandria database"}, "values": {"refractive_index_at_long_wavelengths": 2.2, "electronic_permittivity": 4.84, "refractive_index_at_589_nm": 2.32, "refractive_index_at_589_nm_by_polarisation": {"across c": 2.36, "along c": 2.23}, "birefringence_at_long_wavelengths": 0.102, "birefringence_at_589_nm": 0.136, "abbe_number": null, "onset_of_direct_absorption_at_1_per_μm_eV": 3.39, "onset_above_band_gap_eV": 0.65, "onset_of_direct_absorption_at_10_per_μm_eV": 3.7, "direct_absorption_at_589_nm_per_μm": 0, "efficiency_of_an_ideal_solar_cell_0.5_μm_thick_by_direct_absorption_percent": 2.0}, "ground_state": {"method": "r²SCAN+rVV10", "program": "our DFT code", "energy_above_hull_meV_per_atom": 0, "magnetic_order_without_4f_moments": "none"}, "notes_on_the_results": {"notes": ["Every transition is moved up by 0.58 eV, which makes the least direct gap 2.73 eV, as in HSE06. That is also its band gap.", "The transition across r²SCAN+rVV10's least direct gap, at Γ, is forbidden or nearly so: its Kane energy 2|p|²/m is under 0.01 eV. The first transition at that point whose mean Kane energy is 1 eV or more lies 0.69 eV higher.", "Direct absorption that is under 1 per μm, but can still matter in a thick piece, begins at the least direct gap of 2.73 eV.", "Some polarisation reaches 1 per μm at 3.34 eV, and at 3.54 eV all of them do, a spread of 0.20 eV. By axis, it is first reached at 3.34 eV across c and 3.54 eV along c.", "Up to 10 eV, the mean ε₂, smoothed by 0.1 eV, has peaks of 7.0 at 4.2 eV and 7.6 at 7.8 eV.", "The mean index rises by 0.1024 from 656 to 486 nm, for an Abbe number of 12.9, which doesn't count, since the crystal absorbs at or near those wavelengths.", "Sunlight (AM1.5G) offers 3.7 mA/cm² above the band gap of 2.73 eV, of which a film 500 nm thick on a mirror, with no reflection at its front, absorbs 0.9. With only the radiative loss of a perfect absorber with that gap, a film's efficiency would be 2.0%.", "Spin–orbit coupling, which is left out, narrows the least direct gap by an estimated 0.07 eV, and may move the onsets by as much."]}, "run_times": {"this_property": ["Our DFT code, HSE06 single point with band energies (15 atoms, 25 k-points, bands at 4 k-points): 2.2 min on 16 vCPUs (Intel Xeon).", "Our DFT code, r²SCAN+rVV10 single point with independent-particle optics (15 atoms, 50 k-points, 165 bands, k·p interpolation between the k-points): 41 s on 4 vCPUs (AMD EPYC).", "Our DFT code, r²SCAN+rVV10 single point with independent-particle optics (15 atoms, 50 k-points, 1 k-point for the optics, 49 empty bands): 27 s on 4 vCPUs (AMD EPYC).", "Together these used 39 vCPU-minutes."]}}